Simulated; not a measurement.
{"formula": "Na3CeZr2S6", "space_group": "C2/m", "property": "band gap", "method": {"name": "HSE06, without phonons or spin–orbit coupling", "program": "dft", "known_error": "In our tests HSE06 left no gap in two magnets that are measured to have one of about 1 eV or more."}, "notes": ["The calculation keeps the crystal's symmetry, so it could miss a gap that needs orbitals or charges to order, or atoms to pair.", "The remaining notes are on the crystal's structure and ground state.", "r²SCAN leaves the 4f electron of trivalent Ce at the Fermi level, which can make an insulator a metal. A partly filled 4f shell has several states in r²SCAN, and a calculation can end in one that is up to 0.1 eV per atom above the lowest.", "r²SCAN can give a metal moments that are too large, or that the real one lacks, and can choose the wrong order."], "values": {"band_gap_eV": 0.0}, "structure": {"cell": {"a": 6.724, "b": 11.48, "c": 7.049, "beta": 108.25}, "sites": [["Na", "2a", 0, 0, 0], ["Na", "4g", 0, 0.335, 0], ["Ce", "2d", 0, 0.5, 0.5], ["Zr", "4h", 0, 0.1603, 0.5], ["S", "4i", 0.2276, 0, 0.7334], ["S", "8j", 0.2462, 0.177, 0.2748]], "relaxed_in": "r²SCAN", "starting_structure": "a calculated one from the Alexandria database"}, "ground_state": {"method": "r²SCAN", "program": "dft", "energy_above_hull_meV_per_atom": 51, "band_gap_eV": 0.0, "magnetic_order": "antiferromagnetic"}, "run_times": {"this_property": ["HSE06 single point with band energies, 2 runs (24 atoms, 30 k-points, bands at 8 k-points, spin-polarised): 33 to 46 min each on 32 vCPUs (Intel Xeon).", "PBEsol+U single point, 2 runs (24 atoms, 9 k-points, spin-polarised): 24 to 84 s each on 4 vCPUs (Intel Xeon).", "PBEsol+U search for the lowest filling of the orbitals (24 atoms, 9 k-points, spin-polarised, light settings): 84 s on 4 vCPUs (Intel Xeon).", "Together these used 43 vCPU-hours."]}}